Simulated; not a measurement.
{"formula": "CoRh3", "space_group": "P-6m2", "property": "optical response and colour of a metal", "method": {"name": "r²SCAN", "program": "dft", "known_error": "In our tests on 21 metals, its reflectance near 633 nm missed the measured one by 4 percentage points in the median, but by 19 to 28 in copper, TiN and AuAl₂, and in an earlier test by 38 in VN."}, "notes": ["The spectrum is that of independent particles, without local fields or spin–orbit coupling. The free electrons' damping isn't calculated, but taken as 0.1 eV. The transitions between bands are smeared by 0.1 eV, and their lifetimes, which would smooth peaks and dips, are left out.", "A reflectance is a flat surface's at normal incidence, and the colour is that of its mirror reflection in daylight. They and ε are means over polarisations. The film is free-standing and has that mean ε, and the sunlight is AM1.5G. The sphere is far smaller than the wavelength, and a value for a range is a mean over photon energy.", "These are the figures of the magnetic order that is given, and can change much with that order. The plasma energy and colour can be far off if the moments are false.", "The lowest plasmon is taken as the first energy at which ε₁ rises through zero with an ε₂ under 2, or under 5 if that zero is sharp. The strongest peak of energy loss can lie far higher. Over 8 eV ε₁ often grazes zero, so the plasmon can be many eV wide, and another zero could have counted. Its energy hasn't been tested against measurement.", "The remaining notes are on the crystal's structure and ground state.", "r²SCAN puts the magnetic metals Cr, Fe and Co too low in energy beside many of their compounds, so one that has been made can seem unstable, most of all where that element is among its competing phases.", "r²SCAN can give a metal moments that are too large, or that the real one lacks, and can choose the wrong order."], "caution": "The crystal's structure or ground state is in some doubt; see the notes after the results.", "values": {"unscreened_plasma_energy_of_free_electrons_eV": 5.88, "least_unscreened_plasma_energy_over_polarisations_eV": 3.5, "polarisation_of_plasmon_and_onset": "across c", "lowest_plasmon_eV": 9.15, "interband_onset_eV": null, "reflectance_percent": {"450 nm": 73, "550 nm": 74, "633 nm": 76, "650 nm": 75}, "permittivity_at_633_nm": {"ε1": -25, "ε2": 40}, "interband_ε2": {"0.5 eV": 146, "0.75 eV": 100, "1 eV": 75, "1.25 eV": 67, "1.5 eV": 48, "2 eV": 37, "3 eV": 17, "5 eV": 5.1}, "plasmonic_quality_−ε1/ε2_at_633_nm": 0.64, "colour_CIELAB": {"L*": 89, "a*": 1, "b*": 1, "C*": 2}, "sunlight_absorbed_by_an_opaque_piece_percent": 24, "daylight_through_a_10_nm_film_percent": 11, "width_of_hyperbolic_range_eV": 0.0, "absorption_of_a_small_sphere_in_water_um2_per_um3": {"400 to 700 nm": 7.8, "700 to 1350 nm": 2.1}, "mean_interband_ε2_from_800_to_2500_nm": 84}, "structure": {"cell": {"a": 2.673, "c": 8.534}, "sites": [["Co", "1a", 0, 0, 0], ["Rh", "1b", 0, 0, 0.5], ["Rh", "2h", "1/3", "2/3", 0.2391]], "relaxed_in": "r²SCAN", "starting_structure": "a calculated one from the Alexandria database"}, "ground_state": {"method": "r²SCAN", "program": "dft", "energy_above_hull_meV_per_atom": 42, "magnetic_order": "antiferromagnetic"}, "notes_on_the_results": {"notes": ["The free electrons' plasma energy is 5.88 eV (6.8 across c and 3.5 along c). The plasmon is given for light polarised across c, where the crystal conducts best. With the transitions between bands, the lowest plasmon lies at 9.15 eV, where that polarisation's ε₁ rises through zero and ε₂, with the free electrons' part, is 1.6.", "For light polarised across c, the ε₂ of the transitions between bands is already over 1 at 0.3 eV, the lowest energy that is looked at, so no onset is given. A clear window, in which it stays under 1 just above the plasmon, is looked for only where the plasmon lies under 5 eV.", "At 633 nm, depending on the polarisation, it reflects 75% across c and 78% along c, a contrast of 3 points.", "The absorption of a small sphere of it in water has no strong, clear peak between 0.5 and 5 eV, but rises to 79 μm² per μm³ by 5 eV. The sphere's plasmon needs ε₁ near −3.5 and a small ε₂.", "From 0.94 eV to 1.08 eV, ε₁ is negative for one polarisation and positive for another. But to count as hyperbolic it has to be larger in size than ε₂ in both, and no such range is 0.05 eV wide. Within that stretch it comes nearest at 1.00 eV, where ε is −46 + 72i across c and 11 + 93i along c.", "The remaining notes are on the crystal's structure and ground state.", "Another structure of this formula, one built by analogy with a form of FeRh₃, in space group P6_3/mmc, lies 26 meV per atom below the crystal."]}, "run_times": {"this_property": ["r²SCAN single point with independent-particle optics (8 atoms, 972 k-points, 148 bands, k·p interpolation between the k-points, spin-polarised): 8.2 min on 4 vCPUs (Intel Xeon)."]}}